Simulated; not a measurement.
{"molecule": "TiEt4", "what": "The cross section and rate for the ionisation of tetraethyltitanium by electrons, with its polarisability, in the gas", "formula": "C8H20Ti", "ligands": {"Et": "ethyl"}, "about": "Each species is calculated as one molecule in vacuum, in its lowest form found. Molecules are chosen to fill series, and some have never been made.", "series": ["The ions of MEt4, in the gas", "The ions of TiX4, in the gas", "The ions of TiEt₄₋ₙClₙ, in the gas"], "method": {"structure": "The lowest form found of the neutral, a singlet, from starts that the learned potential OrbMol-v2 proposed. It was relaxed in ωB97X-D3(BJ), in PySCF.", "cross_section": "The binary-encounter-Bethe (BEB) model of Kim and Rudd (Phys. Rev. A 50, 3954), a formula with no fitted constant, on the binding and kinetic energies of Hartree–Fock orbitals from PySCF 2.15.1. Those are in def2-TZVP. The level with the largest share (80%) of the orbital that ωB97X-D3(BJ)'s ion lacks is moved to ωB97M-V's vertical ionisation energy, as is any that lies above that, and the others keep Hartree–Fock's energies, which are often too deep. The rates depend strongly on those levels, so they're rougher than the peak. It's the total over all the ions that a collision gives, but leaves out excitation followed by autoionisation. Orbitals of like energies are listed together. Atoms beyond Ne have that basis uncontracted, and SBKJC core potentials, after Huo and Kim (Chem. Phys. Lett. 319, 576). Ionisation from those cores is left out.", "on_G₀W₀'s_levels": "The same sum, on ωB97X-D3(BJ)'s orbitals in that basis, with their binding energies from PySCF's G₀W₀ (density-fitted, by analytic continuation), and with no level moved. Each estimates a band of the photoelectron spectrum, without spin–orbit coupling, though beyond about 20 eV a real band often breaks up into satellites. Levels that DFT puts deeper than 40 eV only keep DFT's energies, and are marked so. A level's make-up is Löwdin's, in the free atoms' orbitals.", "dipole_and_polarisability": "ωB97M-V without its VV10 term, in PySCF, with all electrons in x2c-TZVPPall and diffuse functions. The polarisability is the electronic part alone, from the dipole in small static fields."}, "checks_against_measurements": ["On 1 measured peak cross section of a transition metal's compound, BEB on Hartree–Fock's levels is off by 0.30 Å² (2.0%), but that is too few to judge. BEB on G₀W₀'s levels is off by 9.7%.", "The rates, and the cross sections away from the peak, aren't checked.", "On 23 measured first photoelectron bands of transition metals' compounds (mostly closed shells), G₀W₀ is off by a mean of 0.25 eV (2.6%) and at most 0.7 eV, which passes the limit of 5% that was set beforehand. Their deeper levels aren't checked.", "On 16 measured polarisabilities (of hydrides, halides, three metallocenes and OsO4), ωB97M-V is off by a mean of 0.31 Å³ (3.6%), which passes the limit of 6% that was set beforehand, as do its trends. It had no case like this one, so this counts as unchecked."], "vertical_ionisation_energy_eV": {"ωB97M-V": 8.69, "PBE0-D3(BJ)": 8.33, "r²SCAN-D4": 8.1, "B2GP-PLYP-D3(BJ)": 8.59}, "Hartree–Fock_orbitals_[binding_eV,kinetic_eV,electrons]": [[10.1, 44.2, 6, "moved to the ionisation energy"], [10.3, 29.6, 2], [13.1, 27.7, 6], [13.3, 27.0, 2], [13.7, 31.7, 6], [13.9, 31.0, 2], [15.3, 26.6, 6], [15.6, 24.6, 2], [16.0, 24.0, 4], [16.4, 22.9, 4], [22.2, 33.6, 8], [27.2, 34.5, 8], [51.0, 66.2, 6], [81.4, 37.5, 2], [304.9, 435.9, 16]], "BEB_cross_section_Å²": {"10 eV": 0.595, "12 eV": 1.73, "15 eV": 4.11, "20 eV": 10.2, "30 eV": 18.8, "50 eV": 25.8, "70 eV": 27.2, "100 eV": 26.3, "200 eV": 20.7, "500 eV": 12.1, "1000 eV": 7.31}, "its_peak": {"eV": 72, "Å²": 27.2}, "BEB_rate_coefficient_for_Maxwellian_electrons_m³_per_s": {"kT = 2 eV": {"value": 9.1e-16, "with_the_methods'_highest_and_lowest_ionisation_energies": [9.1e-16, 1.2e-15]}, "kT = 3 eV": {"value": 6.3e-15, "with_the_methods'_highest_and_lowest_ionisation_energies": [6.3e-15, 7.7e-15]}, "kT = 5 eV": {"value": 3.8e-14, "with_the_methods'_highest_and_lowest_ionisation_energies": [3.8e-14, 4.2e-14]}, "kT = 10 eV": {"value": 1.9e-13, "with_the_methods'_highest_and_lowest_ionisation_energies": [1.9e-13, 2e-13]}}, "on_G₀W₀'s_levels": {"G₀W₀_levels_[binding_eV,kinetic_eV,electrons,make-up]": [[8.9, 49.1, 6, "58% C 2p, 26% Ti 3d"], [9.3, 31.0, 2, "69% C 2p"], [12.3, 28.4, 6, "51% C 2p, 47% H 1s"], [12.5, 27.8, 2, "50% C 2p, 46% H 1s"], [12.7, 32.4, 6, "75% C 2p, 22% H 1s"], [12.9, 31.7, 2, "75% C 2p"], [14.2, 27.4, 6, "66% C 2p, 30% H 1s"], [14.5, 25.1, 2, "66% C 2p, 29% H 1s"], [14.9, 24.6, 4, "64% C 2p, 31% H 1s"], [15.2, 23.3, 4, "64% C 2p, 30% H 1s"], [19.6, 34.5, 8, "38% C 2s, 36% H 1s"], [23.5, 35.4, 8, "60% C 2s, 30% H 1s"], [43.6, 65.2, 6, "98% Ti 3p", "DFT's"], [68.9, 37.0, 2, "95% Ti 3s", "DFT's"], [279.0, 435.5, 16, "99% C 1s", "DFT's"]], "BEB_cross_section_Å²": {"10 eV": 0.557, "12 eV": 1.7, "15 eV": 4.97, "20 eV": 11.9, "30 eV": 21.6, "50 eV": 28.8, "70 eV": 30.1, "100 eV": 29.0, "200 eV": 22.7, "500 eV": 13.2, "1000 eV": 7.94}, "its_peak": {"eV": 70, "Å²": 30.1}, "BEB_rate_coefficient_for_Maxwellian_electrons_m³_per_s": {"kT = 2 eV": 9.8e-16, "kT = 3 eV": 7.2e-15, "kT = 5 eV": 4.4e-14, "kT = 10 eV": 2.2e-13}, "agreement": "Its first level, at 8.86 eV, is 2% above ωB97M-V's vertical ionisation energy. Its peak is 11% above that on Hartree–Fock's levels, and its rate at kT = 3 eV is 13% above theirs."}, "in_ωB97M-V": {"dipole_moment_D": 0.06, "mean_polarisability_Å³": 21.8}, "atoms_in_ωB97X-D3(BJ)_Å": "Ti 0.000 0.000 0.000; C -2.687 0.618 1.044; C -1.783 1.040 -0.120; H -2.995 -0.437 0.955; H -2.176 0.723 2.018; H -3.612 1.219 1.107; H -1.537 2.118 -0.068; H -2.267 0.864 -1.098; C 0.826 2.082 2.065; C 1.052 0.619 1.667; H 1.448 2.389 2.924; H 1.066 2.769 1.235; H -0.224 2.268 2.344; H 0.790 -0.071 2.492; H 2.117 0.431 1.426; C 1.744 1.762 -1.668; C 1.117 0.364 -1.698; H 2.495 1.852 -0.866; H 2.250 2.023 -2.615; H 0.986 2.545 -1.490; H 0.409 0.261 -2.544; H 1.881 -0.426 -1.822; C -1.328 -2.445 -1.044; C -0.418 -2.020 0.115; H -1.533 -3.530 -1.049; H -2.305 -1.934 -1.001; H -0.879 -2.202 -2.023; H 0.549 -2.559 0.085; H -0.878 -2.239 1.097", "run_times": ["ωB97X-D3(BJ) relaxations of a neutral species, with its vibrations, and its single points in four functionals and with spin–orbit coupling, and its ions at that structure, its Hartree–Fock orbitals and its dipole in small fields, in PySCF (29 atoms): 1,621 s on 16 vCPUs (AMD EPYC).", "ωB97X-D3(BJ) single points of a neutral and its cation, with the neutral's Hartree–Fock orbitals and G0W0 levels, in PySCF (29 atoms): 307 s on 16 vCPUs (AMD EPYC)."]}